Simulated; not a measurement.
{"formula": "Ho3NiGe2", "space_group": "Pnma", "property": "magnetic ground state among collinear orders", "method": {"name": "r²SCAN", "program": "our DFT code", "known_error": "On metals with no moment on V to Ni or in an f shell in our tests, it told rightly whether a magnet has a net moment or is an antiferromagnet in 4 of 7, gave moments to 7 of 18 that have no magnetic order, and made weak magnets' moments several times too large. Its competing phases and elements may have used any of our builds. Put on one zero, their energies agreed within 0.13 meV per atom in nine of ten, but about one magnetic run in fifty ended in another state."}, "notes": ["The moments are spins alone, and a site's is that within a sphere whose radius is about 0.4 of its atom's shortest bond.", "A label such as Ho1 counts that element's sites, in the structure's order.", "The polarisation is averaged over about 0.1 eV.", "Ho is calculated as trivalent, with its 4f electrons held in the core, so their moment and levels are left out. Its PAW file is pslibrary's, regenerated with an added f projector that was set by agreement with VASP."], "caution": "Some of these results are doubtful; see the notes after them.", "structure": {"cell": {"a": 11.28, "b": 4.129, "c": 11.184}, "sites": [["Ho", "4c", 0.0583, 0.25, 0.1272], ["Ho", "4c", 0.2204, 0.25, 0.8027], ["Ho", "4c", 0.3806, 0.25, 0.056], ["Ni", "4c", 0.1282, 0.25, 0.3666], ["Ge", "4c", 0.3071, 0.25, 0.4959], ["Ge", "4c", 0.4822, 0.25, 0.8126]], "relaxed_in": "r²SCAN", "starting_structure": "a calculated one from the Materials Project"}, "values": {"magnetic_order_without_4f_moments": "ferromagnetic", "kind_of_order_is_decided_in_this_method": false, "net_moment_without_4f_moments_μB_per_formula_unit": 0.81, "magnetisation_without_4f_moments_T": 0.072, "site_moments_without_4f_moments_μB": {"Ho1": 0.05, "Ho2": 0.08, "Ho3": 0.08}, "spin_polarisation_at_fermi_level_percent_without_4f_moments": 2, "list_of_orders": [{"order": "parallel spins", "energy_meV_per_magnetic_atom": 0}, {"order": "no moments", "energy_meV_per_magnetic_atom": 11.8}]}, "measured": ["The measured ordered moment of its Ho atoms is 9.1 ± 0.2 μB, at 1.5 K, by neutron diffraction, on a powder (Morozkin et al., Journal of Magnetism and Magnetic Materials, 2014). The calculation holds the 4f electrons of Ho in the core, and so leaves out their moments. The order that was measured isn't listed here, so this moment says nothing for or against the calculated order."], "ground_state": {"method": "r²SCAN", "program": "our DFT code", "energy_above_hull_meV_per_atom": 0}, "notes_on_the_results": {"notes": ["By their coarse meshes of k-points, the list's energies can be several meV off.", "Its only moments lie outside the 4f shells of Ho. The real crystal's order would be set by the 4f moments, which are left out.", "The magnetic order is undecided, since a rougher run with opposed spins, which are slight within the atomic spheres, ended near or below parallel spins and wasn't followed up. The values are for the lowest of the other states. DFT often gives a metal weak moments, outside its 4f shells, that the real one lacks, so this one's may not be real. In the real crystal, ordered 4f spins can induce such weak moments, and set their order.", "No state is clearly lower than this one, of those found from eight collinear starts. The list's distances and energies, per Ho, are from rougher runs with fewer k-points, on the structure relaxed from parallel spins. With the two compared states relaxed and with the full k-points, the best other state lies 10.8 meV per Ho higher. Most of the moment lies outside the spheres of the atoms that count as magnetic, so these energies aren't couplings between those atoms' spins. One rougher run, whose opposed spins are slight within the atomic spheres, ended 1.9 meV per Ho below parallel spins, and isn't counted among the other states. So parallel spins may lead by less or not at all."]}}